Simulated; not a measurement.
{"formula": "Ca2ZrO4", "space_group": "Pbam", "property": "surface energy and band edges", "of": {"face": "(0 1 0)", "termination": "O, with Ca at 0.14 Å beneath it as cut"}, "method": {"name": "r²SCAN on a slab, with HSE06 for the band edges that are marked so", "program": "dft", "known_error": "In our tests on ten faces, ionisation energies were on average 0.4 eV off in HSE06 and 0.8 in r²SCAN, and up to 1.1 and 1.7 too low (MgO), and seven faces' affinities 0.3 and 0.4 eV off on average, and up to 0.9 and 1.2; the surface energy is untested."}, "notes": ["The band edges are the crystal's own, and leave out the face's states in the gap.", "The cut breaks 31.9 Ca–O (2.37 to 2.87 Å) bonds per nm², for the two new faces together.", "The slab is bare and stoichiometric. A learned potential (PET-OMat) chose its cut and starting positions, from which r²SCAN relaxed it, with its middle held. A reconstruction may have been missed.", "The remaining notes are on the crystal's structure and ground state.", "The gap in r²SCAN is typically 20 to 30% too narrow, by our tests."], "caution": "Some of these results are doubtful; see the notes after them.", "structure": {"cell": {"a": 5.716, "b": 9.854, "c": 3.289}, "sites": [["Ca", "4g", 0.0667, 0.3197, 0], ["Zr", "2b", 0, 0, 0.5], ["O", "4g", 0.2293, 0.0439, 0], ["O", "4h", 0.1389, 0.8055, 0.5]], "relaxed_in": "r²SCAN", "starting_structure": "a calculated one from the Open Quantum Materials Database", "slab": {"atoms": 42, "thickness_A": 29.6, "surface_cell": {"a": 3.29, "b": 5.72, "gamma": 90.0}}}, "values": {"surface_energy_J_per_m2": 1.27, "ionisation_energy_eV": 5.05, "electron_affinity_eV": 0.68, "ionisation_energy_hse06_eV": 5.75, "electron_affinity_hse06_eV": 0.29, "gap_at_face_eV": 3.9, "empty_surface_states_below_conduction_bottom_eV": 0.47, "tensile_surface_stress_averaged_over_directions_N_per_m": -1.3, "outer_atoms_move_out_from_slab_middle_A": {"O": -0.13}}, "ground_state": {"method": "r²SCAN", "program": "dft", "energy_above_hull_meV_per_atom": 0, "magnetic_order": "none"}, "notes_on_the_results": {"notes": ["The lowest of the face's empty states lies only 1.15 eV under the vacuum level, and so may reach well outside the face.", "The remaining notes are on the crystal's structure and ground state.", "Learned potentials relaxed some other structures of this formula and put them higher, and DFT didn't calculate them, so one may still be lower."]}, "run_times": {"this_property": ["The learned potential PET-OMat, first guess at the structure, which DFT may not use (14 atoms): 8 s on 4 vCPUs (Intel Xeon).", "The learned potential PET-OMat, screening and relaxations of candidate slabs, 3 runs (at most 128 atoms): from 69 s (1 face) to 6.7 min (13 faces) on 16 vCPUs (AMD EPYC), summing to 9.0 min.", "r²SCAN relaxation in a fixed cell, 6 runs (cell with vacuum): from 15 s (28 atoms, 15 k-points, 5 steps) to 40 s (84 atoms, 6 k-points, 6 steps) on 16 vCPUs (AMD EPYC), summing to 2.6 min.", "r²SCAN single point, 6 runs (cell with vacuum): from 18 s (56 atoms, 4 k-points) to 35 s (70 atoms, 14 k-points) on 16 vCPUs (AMD EPYC), summing to 2.9 min.", "r²SCAN single point, 6 runs: from 10 s (14 atoms, 72 k-points) to 57 s (28 atoms, 28 k-points, cell with vacuum) on 4 vCPUs (AMD EPYC), summing to 2.6 min.", "r²SCAN single point with band energies, 3 runs (cell with vacuum): from 52 s (70 atoms, 14 k-points, bands at 23 k-points) to 78 s (84 atoms, 8 k-points, bands at 17 k-points) on 16 vCPUs (AMD EPYC), summing to 3.4 min.", "r²SCAN single point with band energies, 2 runs (14 atoms, bands at 1 k-point): 7 s (30 k-points) and 10 s (48 k-points) on 4 vCPUs (AMD EPYC).", "HSE06 single point with band energies (14 atoms, 30 k-points, bands at 1 k-point): 12 s on 16 vCPUs (AMD EPYC).", "HSE06 single point, 3 runs (cell with vacuum): from 2.7 min (28 atoms, 12 k-points) to 20 min (56 atoms, 4 k-points) on 16 vCPUs (AMD EPYC), summing to 38 min.", "Together these used 15 vCPU-hours.", "These runs were for 3 cuts of its faces together."]}}